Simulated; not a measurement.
{"formula": "Na2LiBiCl6", "space_group": "R3", "property": "refractive index and optical absorption", "method": {"name": "r²SCAN with spin–orbit coupling, by independent particles, with the shift that would give HSE06's gap without the coupling, and without excitons, local fields or phonons", "program": "dft", "known_error": "In our tests it missed 15 measured gaps of compounds of Tl, Pb or Bi by 0.4 eV on average, mostly too low, and eight refractive indices were 4% too high."}, "notes": ["Each transition is smeared by 0.1 eV, which limits how well an onset is placed.", "The remaining notes are on the crystal's structure and ground state.", "Without spin–orbit coupling, the gap in r²SCAN+rVV10 of a compound of Pb, Bi or Po can be far wider than the real one, as it is in PbTe and Bi₂Te₃.", "With spin–orbit coupling a gap in r²SCAN+rVV10 is usually too narrow, so it needn't be nearer the real one than the gap without."], "structure": {"cell": {"a": 6.827, "c": 18.246}, "sites": [["Na", "3a", 0, 0, 0], ["Na", "3a", 0, 0, 0.498], ["Li", "3a", 0, 0, 0.2048], ["Bi", "3a", 0, 0, 0.6971], ["Cl", "9b", 0.0331, 0.691, 0.2692], ["Cl", "9b", 0.0438, 0.3576, 0.7734]], "relaxed_in": "r²SCAN+rVV10", "starting_structure": "a calculated one from the Alexandria database"}, "values": {"refractive_index_at_long_wavelengths": 1.89, "electronic_permittivity": 3.55, "refractive_index_at_589_nm": 1.96, "birefringence_at_long_wavelengths": 0.004, "birefringence_at_589_nm": 0.003, "abbe_number": 15, "onset_of_direct_absorption_at_1_per_μm_eV": 3.91, "onset_above_band_gap_eV": 0.12, "onset_of_direct_absorption_at_10_per_μm_eV": 3.91, "direct_absorption_at_589_nm_per_μm": 0, "efficiency_of_an_ideal_solar_cell_0.5_μm_thick_by_direct_absorption_percent": 0.1}, "ground_state": {"method": "r²SCAN+rVV10", "program": "dft", "energy_above_hull_meV_per_atom": 14, "magnetic_order": "none"}, "notes_on_the_results": {"notes": ["Every transition is moved up by 0.53 eV, which without the coupling would make the least direct gap 5.08 eV, as in HSE06. The coupling narrows r²SCAN's least direct gap by 1.18 eV, to 3.38 eV, which the shift makes 3.91 eV. It narrows r²SCAN's band gap by 1.26 eV, and the same change turns the 5.04 eV in HSE06 into 3.78 eV.", "Up to 11 eV, the mean ε₂, smoothed by 0.1 eV, has peaks of 5.0 at 4.0 eV, 3.5 at 5.1 eV, 5.0 at 5.9 eV and 4.4 at 7.0 eV.", "Without the coupling, by the same functional and shift, absorption would reach 1 per μm at 5.08 eV, which is 0.04 eV above its band gap of 5.04 eV; the index at 589 nm would be 1.90; the Abbe number would be 22.6; a film's efficiency would be 0.0%."]}, "run_times": {"this_property": ["r²SCAN single point, 2 runs (10 atoms): 7 s (50 k-points) and 16 s (196 k-points) on 4 vCPUs (Intel Xeon).", "r²SCAN single point with band energies, 2 runs (10 atoms, 50 k-points): 12 s (bands at 25 k-points) and 14 s (bands at 41 k-points) on 4 vCPUs (Intel Xeon).", "HSE06 single point with band energies (10 atoms, 25 k-points, bands at 5 k-points): 13 s on 16 vCPUs (AMD EPYC).", "r²SCAN+SOC single point with band energies (10 atoms, 50 k-points, with a search for the band edges over many further k-points): 12 s on 16 vCPUs (Intel Xeon).", "r²SCAN+SOC single point with independent-particle optics (10 atoms, 98 k-points, 2,646-point k-mesh for the optics, 170 bands): 3.2 min on 16 vCPUs (AMD EPYC).", "r²SCAN single point with independent-particle optics (10 atoms, 98 k-points, 2,646-point k-mesh for the optics, 85 bands): 75 s on 16 vCPUs (Intel Xeon).", "r²SCAN single point with independent-particle optics (10 atoms, 4×4×4 k-mesh, 85 bands, k·p interpolation between the k-points): 35 s on 4 vCPUs (Intel Xeon).", "Together these used 83 vCPU-minutes."]}}